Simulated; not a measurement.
{"material": "amorphous SiO₂/largely crystalline HfO₂ with an oxide layer of 50% P and 50% U", "family": "dipole layers between amorphous silica and largely crystalline hafnia", "design": {"dopant": "U", "codopant": "P", "share": 50}, "added_cations_1e14_per_cm2": {"P": 3.63, "U": 3.63}, "method": "Learned potentials made this structure. NEP89 quenched the two films, and PET-MAD relaxed them, and then, with every mass set to 25 u, melted the middle of the stack at 5000 K, held it at 3200 K for 4.5 ps, cooled it to 1400 K in 9 ps and then to 100 K, and relaxed it. r²SCAN at 500 eV (PAW, Γ point, dipole correction) then relaxed it for up to 12 steps, towards 0.12 eV/Å. Atoms tagged 0 stayed where the potentials put them, and those tagged 2 moved as one body. The undoped stacks' and crystalline oxides' values were calculated beforehand in the DFT code, with the same PAW files. A threshold shift is the vacuum step of a blank, which is the same stack with a layer of HfO₂, less this stack's. In trials with P alone, no chain of bonds joined the silica to the hafnia in 3 of 16 cells. The shift of such a cell is that of two separate faces with the oxide between them, and not of a bonded gate stack.", "check_against_measurements": "This method missed its check: for six elements, differences between mean shifts were 0.32 V off, where 0.25 was allowed and predicting no change gives 0.44. That supports a large change's direction, and not its size. The other quantities are unchecked. No measured shift was compared for P. No measured shift was compared for U.", "limits": "There is no silicon channel, gate metal or fixed charge, and the layer was put at the interface by hand. The potentials have no explicit long-range electrostatics. PET-MAD's energies favour large dipoles more than r²SCAN's do, so it probably exaggerates differences between layers. The slab's free faces can set its gap. The melt's height is fixed by an assumed volume for each oxide, which the added thickness mostly repeats.", "note": "This is one small glass. Its step scatters from glass to glass by 0.6 to 1.2 V, depending on the layer, so only the mean of many is a prediction. A state's shares are as the DFT code divides it among the atoms, and another division would give other shares.", "zero_of_the_shifts": "The blank only adds HfO₂ to HfO₂, which should shift nothing, yet its vacuum step lies 0.26 ± 0.05 V from that of the stack with no layer, for an unknown cause. So the zero of these shifts is unsure by about that much, and those from the blank were mostly more negative than the measured ones.", "threshold_shift_of_all_cells_V": {"mean": -0.467, "standard_error": 0.073, "cells": 119, "mean_from_the_stack_with_no_layer": -0.19}, "r2SCAN": {"vacuum_step_hafnia_less_silica_eV": -0.56, "slab_gap_eV": 0.711, "highest_filled_state_shares": {"O": 0.96, "Si": 0.0, "Hf": 0.04, "U": 0.0, "P": 0.0}, "lowest_empty_state_shares": {"O": 0.1, "Si": 0.0, "Hf": 0.0, "U": 0.89, "P": 0.0}, "threshold_shift_V": -1.443, "largest_force_left_eV_per_angstrom": 0.118, "dopants": {"P": {"effective_coordination_number": 3.95, "oxygen_bond_angstrom": 1.54, "share_of_its_oxygens_on_Si": 0.19, "share_of_its_oxygens_on_Hf": 0.5}, "U": {"effective_coordination_number": 4.62, "oxygen_bond_angstrom": 2.056, "share_of_its_oxygens_on_Si": 0.12, "share_of_its_oxygens_on_Hf": 0.68}}, "Si_O_Si_bridges": 44, "oxygens_on_one_Si": 8, "O_O_bonds": 0}, "structure_from_the_learned_potentials": {"cell_angstrom": [10.5, 10.5, 31.0], "elements": "O O Si O Si Si Si O O O O Si O O O O O O O Si O Si O Si O Si Si O O Si O Si O O O O O Si O O Si O Si Si O O Si O O O O Si Si O O O Si O Si O O O O O O O O Si O Si Si O Hf O O Hf O Hf O O Hf O Hf O O O O O Hf Hf O O Hf O O O O Hf O O Hf O O O O O O O Hf Hf O O O O Hf O Hf O Hf Hf O O Hf Hf Hf O O Hf O O Hf O Hf O O O O Hf O Hf O O O O O O O U P O O U O O O O P U O O O O O O P O P O O U O O O O", "tags": "011100011011011010010101011011011011110001000101111110110001100010011101221111111222212112211211212112111122122121222221122211212222211122112121111111111111111111111111111111", "positions_angstrom": [[1.367, 3.552, 9.125], [2.148, 3.898, 11.582], [6.716, 5.136, 9.685], [5.004, 2.14, 11.212], [2.68, 0.043, 7.33], [1.785, 3.06, 7.629], [7.221, 2.867, 6.014], [5.7, 9.475, 14.29], [8.933, 8.626, 10.871], [1.906, 1.447, 7.562], [6.641, 9.63, 11.685], [4.878, 6.988, 11.22], [5.672, 4.278, 8.717], [4.4, 3.67, 17.145], [4.649, 4.248, 12.692], [3.459, 10.0, 8.676], [3.173, 1.935, 13.147], [0.466, 3.497, 6.704], [2.461, 7.602, 8.656], [2.904, 1.576, 14.662], [6.526, 1.433, 5.613], [3.258, 4.91, 12.13], [8.234, 2.994, 7.366], [7.82, 9.79, 10.597], [9.153, 5.465, 6.636], [5.814, 3.324, 11.98], [9.802, 1.115, 11.644], [6.089, 9.77, 6.847], [8.524, 0.736, 10.74], [5.428, 9.31, 12.705], [8.081, 5.749, 8.954], [0.043, 8.901, 10.983], [0.107, 2.33, 10.984], [5.876, 3.805, 6.227], [5.247, 7.638, 12.678], [0.773, 7.664, 11.763], [6.197, 6.508, 10.432], [1.574, 2.8, 10.556], [10.291, 7.312, 7.949], [7.688, 7.738, 7.424], [4.943, 3.433, 7.538], [0.238, 10.294, 11.818], [8.811, 6.591, 7.757], [9.366, 3.856, 6.484], [3.839, 0.305, 6.182], [3.982, 8.276, 10.753], [5.399, 0.698, 6.579], [2.574, 1.496, 10.656], [8.633, 4.184, 13.449], [6.662, 2.56, 13.13], [3.836, 5.795, 10.914], [9.8, 4.741, 14.436], [8.153, 2.65, 13.718], [5.242, 8.067, 8.637], [6.823, 4.098, 10.96], [2.519, 5.953, 13.098], [3.756, 8.474, 9.208], [8.5, 3.417, 5.094], [6.584, 8.789, 8.014], [4.209, 10.301, 12.243], [0.052, 5.991, 13.774], [1.533, 9.385, 7.034], [3.312, 3.668, 7.327], [7.314, 9.8, 9.063], [6.264, 10.286, 20.026], [0.505, 9.265, 9.426], [5.182, 1.82, 7.769], [1.24, 6.964, 13.206], [9.225, 1.636, 13.043], [3.751, 1.278, 11.768], [1.046, 8.33, 8.212], [1.678, 8.123, 14.207], [8.402, 9.731, 24.371], [4.904, 0.667, 25.898], [0.126, 2.635, 17.531], [9.965, 9.066, 21.055], [1.287, 9.37, 22.153], [5.832, 4.607, 18.492], [8.44, 9.82, 22.26], [1.424, 1.59, 22.43], [10.064, 1.863, 22.105], [10.149, 5.599, 24.09], [1.397, 4.48, 24.375], [3.152, 0.343, 24.087], [3.15, 5.59, 24.08], [9.454, 6.857, 21.319], [10.152, 0.348, 24.079], [4.275, 1.514, 15.611], [6.636, 0.273, 21.876], [6.651, 7.066, 25.472], [1.399, 0.665, 25.9], [0.893, 8.174, 19.798], [1.486, 9.137, 15.888], [1.397, 3.107, 25.85], [10.144, 0.584, 20.451], [8.642, 8.934, 19.528], [4.896, 3.109, 25.853], [3.916, 7.838, 18.02], [3.149, 3.065, 23.893], [0.123, 3.397, 14.814], [6.468, 3.512, 21.493], [8.398, 5.919, 25.906], [1.771, 0.466, 14.851], [3.395, 7.025, 21.401], [9.948, 6.464, 18.589], [1.94, 4.33, 22.151], [10.15, 8.322, 23.893], [6.65, 8.32, 23.889], [3.095, 2.498, 21.938], [10.151, 7.069, 25.478], [4.901, 5.917, 25.895], [3.187, 9.208, 16.742], [10.152, 3.072, 23.892], [7.868, 1.876, 21.555], [3.152, 7.064, 25.468], [3.151, 8.316, 23.884], [10.152, 1.815, 25.473], [6.652, 0.348, 24.082], [6.652, 1.813, 25.477], [3.104, 5.202, 20.782], [4.749, 4.362, 22.176], [8.402, 0.665, 25.899], [1.401, 9.73, 24.371], [3.151, 1.814, 25.478], [7.383, 9.83, 18.386], [9.567, 10.118, 14.732], [8.4, 8.361, 25.845], [3.161, 8.903, 21.551], [4.9, 8.358, 25.842], [8.403, 3.107, 25.847], [4.9, 4.476, 24.374], [6.652, 5.595, 24.083], [8.401, 4.482, 24.377], [5.525, 0.821, 17.916], [5.9, 2.941, 19.555], [6.807, 5.233, 20.193], [1.403, 8.359, 25.844], [4.902, 9.73, 24.371], [5.197, 1.778, 21.777], [9.607, 2.104, 19.122], [1.403, 5.918, 25.901], [8.269, 4.425, 22.167], [6.646, 3.068, 23.896], [7.177, 6.356, 17.213], [2.988, 1.684, 17.809], [3.35, 3.249, 20.112], [8.137, 7.987, 14.471], [4.425, 0.956, 19.363], [3.599, 2.506, 16.686], [9.022, 5.204, 15.832], [4.897, 9.664, 22.292], [10.216, 1.559, 15.882], [10.145, 8.089, 16.052], [1.781, 7.252, 17.683], [3.786, 9.102, 19.543], [1.45, 5.715, 19.678], [7.502, 5.253, 16.165], [9.054, 5.305, 20.344], [4.34, 5.931, 18.875], [8.656, 3.962, 19.028], [6.991, 3.991, 16.823], [6.735, 5.728, 14.92], [8.367, 1.031, 18.063], [2.437, 2.874, 15.651], [0.877, 6.923, 18.893], [10.272, 3.243, 20.744], [9.016, 8.855, 15.396], [3.106, 0.683, 20.693], [7.924, 9.244, 16.44], [6.167, 7.816, 15.565], [4.527, 7.016, 16.028], [5.811, 8.568, 17.605], [0.331, 0.077, 16.958], [8.3, 2.194, 15.269]]}, "structure_after_r2SCAN": {"cell_angstrom": [10.5, 10.5, 31.0], "elements": "O O Si O Si Si Si O O O O Si O O O O O O O Si O Si O Si O Si Si O O Si O Si O O O O O Si O O Si O Si Si O O Si O O O O Si Si O O O Si O Si O O O O O O O O Si O Si Si O Hf O O Hf O Hf O O Hf O Hf O O O O O Hf Hf O O Hf O O O O Hf O O Hf O O O O O O O Hf Hf O O O O Hf O Hf O Hf Hf O O Hf Hf Hf O O Hf O O Hf O Hf O O O O Hf O Hf O O O O O O O U P O O U O O O O P U O O O O O O P O P O O U O O O O", "tags": "011100011011011010010101011011011011110001000101111110110001100010011101221111111222212112211211212112111122122121222221122211212222211122112121111111111111111111111111111111", "positions_angstrom": [[1.367, 3.552, 9.125], [2.125, 4.079, 11.615], [6.706, 5.168, 9.688], [5.061, 2.228, 11.337], [2.68, 0.043, 7.33], [1.785, 3.06, 7.629], [7.221, 2.867, 6.014], [5.724, 9.659, 14.278], [8.937, 8.746, 10.921], [1.906, 1.447, 7.562], [6.634, 9.796, 11.675], [4.916, 7.088, 11.227], [5.672, 4.278, 8.717], [4.505, 4.322, 17.192], [4.635, 4.407, 12.726], [3.459, 10.0, 8.676], [3.244, 2.104, 13.245], [0.466, 3.497, 6.704], [2.461, 7.602, 8.656], [2.968, 2.043, 14.8], [6.526, 1.433, 5.613], [3.25, 5.086, 12.16], [8.234, 2.994, 7.366], [7.824, 9.896, 10.59], [9.153, 5.465, 6.636], [5.817, 3.47, 12.062], [9.761, 1.266, 11.639], [6.089, 9.77, 6.847], [8.532, 0.848, 10.677], [5.433, 9.434, 12.693], [8.081, 5.749, 8.954], [0.047, 9.028, 11.01], [0.11, 2.484, 11.044], [5.876, 3.805, 6.227], [5.3, 7.773, 12.662], [0.8, 7.856, 11.865], [6.21, 6.559, 10.426], [1.583, 2.93, 10.615], [10.291, 7.312, 7.949], [7.688, 7.738, 7.424], [4.943, 3.433, 7.538], [0.212, 10.452, 11.799], [8.811, 6.591, 7.757], [9.366, 3.856, 6.484], [3.839, 0.305, 6.182], [4.001, 8.366, 10.756], [5.399, 0.698, 6.579], [2.604, 1.651, 10.757], [8.735, 4.397, 13.595], [6.679, 2.852, 13.277], [3.849, 5.911, 10.917], [9.879, 4.986, 14.585], [8.202, 2.866, 13.785], [5.242, 8.067, 8.637], [6.824, 4.176, 10.99], [2.58, 6.184, 13.127], [3.756, 8.474, 9.208], [8.5, 3.417, 5.094], [6.584, 8.789, 8.014], [4.179, 10.401, 12.28], [0.16, 6.207, 13.907], [1.533, 9.385, 7.034], [3.312, 3.668, 7.327], [7.314, 9.8, 9.063], [6.375, 11.225, 20.133], [0.505, 9.265, 9.426], [5.182, 1.82, 7.769], [1.312, 7.206, 13.308], [9.128, 1.806, 13.005], [3.772, 1.408, 11.87], [1.046, 8.33, 8.212], [1.734, 8.384, 14.315], [8.444, 10.729, 24.494], [4.946, 1.665, 26.021], [0.24, 3.111, 17.783], [10.017, 9.948, 21.273], [1.342, 10.32, 22.266], [5.905, 5.366, 18.569], [8.48, 10.766, 22.392], [1.462, 2.533, 22.548], [10.106, 2.81, 22.289], [10.191, 6.597, 24.213], [1.439, 5.478, 24.498], [3.194, 1.341, 24.21], [3.192, 6.589, 24.203], [9.522, 7.742, 21.441], [10.194, 1.346, 24.202], [4.357, 2.041, 15.74], [6.688, 1.188, 22.007], [6.694, 8.065, 25.595], [1.442, 1.663, 26.022], [0.926, 9.106, 19.941], [1.6, 9.542, 15.944], [1.439, 4.105, 25.972], [10.141, 1.492, 20.644], [8.687, 9.805, 19.705], [4.938, 4.107, 25.976], [3.991, 8.634, 18.23], [3.191, 4.063, 24.016], [0.148, 3.647, 15.094], [6.511, 4.434, 21.662], [8.441, 6.917, 26.028], [1.808, 0.985, 15.118], [3.473, 8.038, 21.267], [9.973, 7.379, 18.744], [2.007, 5.281, 22.267], [10.192, 9.32, 24.015], [6.692, 9.318, 24.012], [3.153, 3.404, 22.088], [10.193, 8.067, 25.6], [4.943, 6.916, 26.017], [3.394, 9.652, 16.628], [10.194, 4.07, 24.014], [7.92, 2.816, 21.655], [3.194, 8.062, 25.591], [3.193, 9.314, 24.007], [10.194, 2.813, 25.596], [6.694, 1.346, 24.204], [6.694, 2.811, 25.6], [3.183, 6.119, 20.924], [4.796, 5.348, 22.272], [8.444, 1.664, 26.022], [1.443, 10.728, 24.494], [3.193, 2.812, 25.6], [7.44, 10.584, 18.516], [9.814, 10.497, 14.922], [8.442, 9.359, 25.968], [3.215, 9.9, 21.641], [4.942, 9.357, 25.965], [8.445, 4.105, 25.97], [4.942, 5.474, 24.497], [6.694, 6.593, 24.206], [8.443, 5.48, 24.5], [5.604, 1.612, 18.001], [5.98, 3.746, 19.69], [6.896, 6.05, 20.258], [1.445, 9.357, 25.966], [4.944, 10.728, 24.494], [5.256, 2.721, 21.946], [9.56, 2.948, 19.324], [1.445, 6.916, 26.024], [8.325, 5.381, 22.276], [6.688, 4.067, 24.019], [7.321, 6.834, 17.333], [3.05, 2.415, 17.873], [3.424, 4.15, 20.244], [8.24, 8.458, 14.685], [4.516, 1.898, 19.465], [3.709, 3.16, 16.708], [9.104, 5.59, 15.932], [4.949, 10.611, 22.394], [10.174, 1.898, 16.262], [10.264, 8.469, 16.224], [1.843, 8.116, 17.886], [3.876, 10.112, 19.549], [1.433, 6.623, 19.886], [7.601, 5.698, 16.271], [9.135, 6.168, 20.47], [4.429, 6.695, 18.962], [8.727, 4.818, 19.09], [7.056, 4.472, 16.944], [6.827, 6.228, 15.058], [8.586, 1.706, 18.049], [2.622, 3.505, 15.601], [0.898, 7.832, 19.088], [10.286, 4.178, 20.876], [9.166, 9.286, 15.6], [3.207, 1.594, 20.855], [8.1, 9.777, 16.63], [6.308, 8.305, 15.78], [4.725, 7.493, 16.264], [5.952, 9.201, 17.764], [0.468, 0.453, 17.227], [8.357, 2.39, 15.338]]}, "run_times": ["melt and quench of 2 cells with the learned potential PET-MAD, 64 runs (174 atoms): 2,369 to 5,615 s each on 4 vCPUs (AMD EPYC, Intel Xeon).", "r²SCAN relaxation, 128 runs (174 atoms): 483 to 8,116 s each on 16 vCPUs (AMD EPYC, Intel Xeon).", "HSE06 single point, 4 runs (174 atoms): 619 to 844 s each on 16 vCPUs (AMD EPYC)."]}